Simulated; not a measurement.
{"formula": "Ba2CaTeO6", "space_group": "Fm-3m", "property": "refractive index and optical absorption", "method": {"name": "r²SCAN by independent particles, moved to HSE06's gap, without excitons, local fields, phonons or spin–orbit coupling", "program": "dft", "known_error": "In our tests on 54 crystals with direct gaps over 1.2 eV, it missed the refractive index measured below the gap by 3% on average, while Abbe numbers were about a quarter too high, and absorption near the edge was often only half the measured."}, "notes": ["If p, d or f levels of Te form a band edge, spin–orbit coupling mixes them, which can brighten a weak or forbidden transition, though not one that parity forbids.", "The remaining notes are on the crystal's structure and ground state.", "The gap in r²SCAN is typically 20 to 30% too narrow, by our tests."], "values": {"refractive_index_at_long_wavelengths": 1.88, "electronic_permittivity": 3.54, "refractive_index_at_589_nm": 1.91, "abbe_number": 49, "onset_of_direct_absorption_at_1_per_μm_eV": 5.91, "onset_above_band_gap_eV": 0.69, "onset_of_direct_absorption_at_10_per_μm_eV": 6.49, "direct_absorption_at_589_nm_per_μm": 0, "efficiency_of_an_ideal_solar_cell_0.5_μm_thick_by_direct_absorption_percent": 0.0}, "structure": {"cell": {"a": 8.41}, "sites": [["Ba", "8c", 0.25, 0.25, 0.25], ["Ca", "4a", 0, 0, 0], ["Te", "4b", 0.5, 0.5, 0.5], ["O", "24e", 0.2705, 0, 0]], "relaxed_in": "r²SCAN", "starting_structure": "a calculated one from the Open Quantum Materials Database"}, "ground_state": {"method": "r²SCAN", "program": "dft", "energy_above_hull_meV_per_atom": 0, "magnetic_order": "none"}, "notes_on_the_results": {"notes": ["Every transition is moved up by 1.05 eV, which makes the least direct gap 5.22 eV, as in HSE06. That is also its band gap.", "The transition across r²SCAN's least direct gap, at Γ, is forbidden or nearly so: its Kane energy 2|p|²/m is under 0.01 eV. The first transition at that point whose mean Kane energy is 1 eV or more lies 0.69 eV higher.", "Direct absorption that is under 1 per μm, but can still matter in a thick piece, begins at the least direct gap of 5.22 eV.", "Up to 12 eV, the mean ε₂, smoothed, has peaks of 2.0 at 7.2 eV, 5.6 at 9.3 eV and 6.0 at 10.6 eV.", "The onsets share the error of HSE06's gap. In our tests on crystals other than halides to which it gave 4 to 6 eV, HSE06 missed 14 measured band gaps by 0.4 eV on average, nearly always too narrow, and 28 edges of absorption by as much, either way.", "The remaining notes are on the crystal's structure and ground state.", "The crystal's relaxation began in space group C2/m with 10 atoms in the primitive cell, and ended within 0.03 Å of the higher symmetry of space group Fm-3m."]}, "run_times": {"this_property": ["HSE06 single point with band energies (10 atoms, 48 k-points, bands at 4 k-points): 17 s on 16 vCPUs (AMD EPYC).", "r²SCAN single point with independent-particle optics, 2 runs (10 atoms, 5×5×5 k-mesh): 18 s (1 k-point for the optics, 34 empty bands) and 68 min (47 empty bands) on 4 vCPUs (AMD EPYC).", "Together these used 4.6 vCPU-hours."]}}